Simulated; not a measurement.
{"formula": "ZnGa2S4", "space_group": "I-4", "property": "point defect", "of": {"defect": "Al on Zn's site"}, "method": {"name": "r²SCAN supercell at one k-point, searched from several starting structures in PBEsol, corrected for its size, and set against HSE06's band edges", "program": "VASP 6.6.1, with our DFT code for the band edges and the permittivity, and pydefect 0.10.1 for the correction", "known_error": "Twenty donors' levels were 0.15 eV from measured ones on average, but the seven deeper than 0.1 eV were 0.4 off and the worst 1.4; formation energies were 0.5 eV off for Schottky and Frenkel pairs, nearly all in halides, and a like calculation of neutral oxygen vacancies was 0.8 eV off."}, "notes": ["Charges from +1 to −1 were calculated, in a supercell of 56 atoms whose images lie 10.6 Å apart. There, at one mean-value k-point, away from Γ, VASP relaxed eleven defect structures with PBEsol, and then, with r²SCAN, the best at each charge that the defect held. A relaxation stops, often at its first step in the second functional, once it is predicted to gain under 4 meV more in the first or 8 meV in the second, and that gain is counted. One that runs out of steps may have up to 50 meV left. The size correction (after Kumagai and Oba) uses a static permittivity of 8.4 to 8.9 by axis.", "The remaining notes are on the crystal's structure and ground state.", "The gap in r²SCAN is typically 20 to 30% too narrow, by our tests."], "caution": "Some of these results are doubtful; see the notes after them.", "structure": {"cell": {"a": 5.311, "c": 10.399}, "sites": [["Zn", "2a", 0, 0, 0], ["Ga", "2b", 0, 0, 0.5], ["Ga", "2c", 0, 0.5, 0.25], ["S", "8g", 0.241, 0.2503, 0.6301]], "relaxed_in": "r²SCAN", "starting_structure": "a calculated one from the Materials Project"}, "values": {"host_band_gap_eV": 3.54, "stable_charges": null, "transition_levels": [{"charges": "+1/0", "above_valence_band_eV": null, "below_conduction_band_eV": null}, {"charges": "0/-1", "above_valence_band_eV": null, "below_conduction_band_eV": null}], "formation_energy_with_fermi_level_at_valence_band_top_eV": {"+1": -1.89, "0": null, "-1": 4.89}, "formation_energy_with_fermi_level_in_mid_gap_eV": -0.12, "growth_for_these_energies": {"favours_the_defect": "most", "chemical_potentials_from_elements_at_0_K_eV": {"Al": -1.68, "Zn": -1.18}, "in_equilibrium_with": ["solid GaS from the Materials Project", "solid GaAlS₃ (structure by analogy)"]}, "unpaired_electrons": {"+1": 0, "0": 1, "-1": 0}}, "ground_state": {"method": "r²SCAN", "program": "our DFT code", "energy_above_hull_meV_per_atom": 0, "magnetic_order": "none"}, "notes_on_the_results": {"notes": ["Aligned by the mean electrostatic potential, HSE06's valence-band top lies 0.41 eV below r²SCAN's, and its conduction-band bottom 0.20 eV above r²SCAN's, whose gap is 2.93 eV with the supercell's settings. Unless it is said below, a deep level stays put while those edges move, so its depth changes by that edge's shift.", "The charges' crossing (+1/−1) lies 3.39 eV above the valence-band top.", "At a charge of +1, it has 4 S at 2.27 Å, where Zn had 4 S at 2.34 Å. At a charge of −1, it has 4 S at 2.28 to 2.54 Å and 1 Ga at 2.58 Å, where Zn had 4 S at 2.34 Å, and lies 0.5 Å off the site, and one Ga atom has moved 0.8 Å towards the defect's site. At a charge of 0 the defect has the localised electron. 41% of its orbital is on one Ga, with 40% in all on four S nearby. The Ga's 4 bonds to S, of 2.27 to 2.34 Å, lengthen by between 0.12 and 0.17 Å.", "The following capture's numbers are only for information, and aren't settled, since the energy of one of its two charges isn't. At a charge of 0 the defect can capture a hole from the valence-band top, which frees 3.28 eV. The atoms then move, by 3.0 amu^½ Å in mass-weighted distance, and give 0.66 eV to phonons, so the emission peaks at 2.62 eV. Of that relaxation, 0.11 eV is the correction for the cell's size, mostly for the ions' polarisation beyond it. The motion and its forces are only those within the cell. By the forces that set off that motion, the phonons' mean energy is 35 meV, and so the Huang–Rhys factor is 19. That makes the band 0.36 eV wide at half its height in the cold, and 0.47 eV at 300 K. The two states' parabolas cross 2.6 eV up, which is the classical barrier to capture without light. Any error in HSE06's gap passes into these energies.", "At a charge of 0 the electron is loosely trapped. In our tests such ones came out up to 1.1 eV deeper than in HSE06, so that charge's energy and levels aren't settled.", "These numbers aren't settled, and are only for information. The charges that came out stable are +1, 0 and −1. With the Fermi level at the valence-band top, the formation energy came out at 1.39 eV at a charge of 0. A localised carrier's energy is from an orbital of the distorted cell without it, and moves with its band edge from r²SCAN to HSE06. Counted from the valence-band top, the runs put the level (+1/0) at 3.28 eV and the level (0/−1) at 3.50 eV.", "With the Fermi level less than 1.89 eV above the valence-band top its energy is below zero, so it would form until it had pushed the Fermi level back.", "Only the nearest neighbours are listed, so longer bonds may be left out. HSE06 often makes so wide a gap too narrow, by a few tenths of an eV or, in the widest, by over 2 eV, so levels may lie further from one edge or both than is given, and one just inside the true gap may be missed. The edges' error also passes into the formation energies of charged states, and of those with a shallow or localised carrier."]}, "run_times": {"this_property": ["Our DFT code, r²SCAN single point (7 atoms, 75 k-points): 6 s on 4 vCPUs (AMD EPYC).", "Our DFT code, HSE06 single point with band energies (7 atoms, 75 k-points, bands at 3 k-points): 35 s on 16 vCPUs (AMD EPYC).", "Our DFT code, r²SCAN single point with band energies (7 atoms, 128 k-points, bands at 4 k-points): 7 s on 4 vCPUs (AMD EPYC).", "Our DFT code, r²SCAN DFPT Γ-point phonons, permittivity and Born charges with their ground state (7 atoms, 5×5×5 k-mesh, further k-points of its own for the field's response): 15 s on 16 vCPUs (AMD EPYC).", "pydefect, finite-size charge corrections, 16 runs: 2 to 4 s each on 4 vCPUs, summing to 49 s.", "Its runs, timed or not, include those on the perfect crystal, and any on an element, but not those behind its hull of competing phases."]}}